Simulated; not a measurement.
{"formula": "RuO4", "space_group": "C2/c", "property": "core-level binding energy in X-ray photoemission", "of": {"line": "O 1s"}, "method": {"name": "HSE06 without the valence electrons' spin–orbit coupling, with a core electron taken out of one atom in a supercell of 40 atoms, and the valence electrons relaxed (ΔSCF)", "program": "dft", "known_error": "In our tests without moments, this calculation in HSE06 missed 25 measured lines of B to Ti by 0.45 eV on average, mostly on the low side."}, "notes": ["The hole leaves the supercell charged. The DFT code adds 0.76 eV for its periodic images, with the electrons' permittivity of 3.2 to 3.4 that it gives in r²SCAN.", "Counted from the valence band's top, an energy tells as much of that top as of the atom's charge, and a spectrum that is counted from the Fermi level would lie higher.", "The sites of O are numbered as the structure lists them, and a value without a site is the mean over its atoms.", "The energies are the calculation's own, with no measured line to set their scale. In the supercell, the DFT code's search for a lower state of the electrons was off. Satellites, vibrations and surfaces are left out.", "The remaining notes are on the crystal's structure and ground state.", "In a crystal of molecules, the gap in r²SCAN+rVV10 was typically 35 to 45% narrower than by G₀W₀ in our tests."], "values": {"binding_energy_from_the_valence_band_top_eV": 527.09, "binding_energy_from_the_valence_band_top_by_site_eV": {"O1": 527.09, "O2": 527.09}, "counted_from": "the valence band's top"}, "structure": {"cell": {"a": 9.104, "b": 4.285, "c": 8.239, "beta": 116.61}, "sites": [["Ru", "4e", 0, 0.2444, 0.25], ["O", "8f", 0.1188, 0.0171, 0.4272], ["O", "8f", 0.1197, 0.4715, 0.1918]], "relaxed_in": "r²SCAN+rVV10", "starting_structure": "a calculated one from the Materials Project"}, "ground_state": {"method": "r²SCAN+rVV10", "program": "dft", "energy_above_hull_meV_per_atom": 89, "magnetic_order": "none"}, "notes_on_the_results": {"notes": ["The same calculation in plain r²SCAN gives a mean of 528.40 eV. Part of that difference is the core's own, and alike in all of the element's crystals."]}, "run_times": {"this_property": ["HSE06 single point (10 atoms, 30 k-points): 8 s on 16 vCPUs (AMD EPYC).", "r²SCAN DFPT permittivity and Born charges with their ground state (10 atoms, 128 k-points, further k-points of its own for the field's response): 10 s on 16 vCPUs (AMD EPYC).", "pydefect, image-charge correction: 2 s on 4 vCPUs (AMD EPYC).", "HSE06 ΔSCF core-level binding energy from a ground state and a spin-polarised core-hole run, 2 runs (40 atoms, 8 k-points): 8.4 to 12 min each on 16 vCPUs (AMD EPYC).", "r²SCAN+rVV10 single point (10 atoms, 32 k-points): 16 s on 4 vCPUs (Intel Xeon).", "r²SCAN single point (10 atoms, 32 k-points): 7 s on 4 vCPUs (AMD EPYC).", "r²SCAN ΔSCF core-level binding energy from a ground state and a spin-polarised core-hole run, 2 runs (40 atoms, 8 k-points): 29 to 44 s each on 16 vCPUs (AMD EPYC).", "Together these used 5.8 vCPU-hours."]}}